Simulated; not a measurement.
{"formula": "Pd6Cu2Sn", "space_group": "C2/m", "property": "relaxed structure and formation energy", "method": {"name": "r²SCAN", "program": "dft", "known_error": "On alloys and other crystals with few anions or none in our tests, it missed measured formation enthalpies by 0.05 eV per atom and volumes by 1.5% on average. Its competing phases and elements may have used any of our builds. Put on one zero, their energies agreed within 0.13 meV per atom in nine of ten, but about one magnetic run in fifty ended in another state."}, "notes": ["A learned potential took the relaxation's first steps, and DFT finished it. No distortion of lower symmetry was looked for, except any that an order of spins or orbitals brings, so the crystal may be unstable against one.", "The values with spin–orbit coupling rest on a further run, with no atom moved. All the others leave it out.", "The hull is built from a list of measured and predicted phases of these elements, in the same method. Most of those were relaxed by a learned potential and then loosely by DFT, which in a few left the potential's cell as it was.", "In our tests the cohesive energies of 22 transition metals missed by 0.4 eV per atom on average, and a compound carries its elements' errors in proportion.", "The states at the Fermi level are averaged over about 0.1 eV.", "A label such as Pd1 counts that element's sites, in the structure's order.", "The formation energy is relative to fcc Pd (ferromagnetic in r²SCAN, unlike the real metal; the moments lower that metal by about 10 meV per Pd atom), fcc Cu and grey Sn.", "Our list of phases has no other structure of this formula, so none was compared.", "r²SCAN puts grey tin, the reference for Sn, about 0.1 eV per atom too far below white tin, the metal (against the real difference in Mehl et al., arXiv:2010.07168). So a metal's formation energy can be about 0.1 eV too high for each Sn atom, as our fit to measured intermetallics also finds, with a wide scatter. That changes its energy above the hull only where elemental Sn is a competing phase."], "structure": {"cell": {"a": 8.433, "b": 4.019, "c": 8.107, "beta": 105.09}, "sites": [["Pd", "4i", 0.0051, 0, 0.3287], ["Pd", "4i", 0.3352, 0, 0.447], ["Pd", "4i", 0.339, 0, 0.1089], ["Cu", "4i", 0.3202, 0, 0.7635], ["Sn", "2a", 0, 0, 0]], "relaxed_in": "r²SCAN", "before_relaxation": {"source": "a calculated one from the Alexandria database", "space_group": "C2/m", "cell": {"a": 8.514, "b": 4.072, "c": 8.197, "beta": 104.82}, "sites": [["Pd", "4i", 0.0047, 0, 0.3288], ["Pd", "4i", 0.3349, 0, 0.447], ["Pd", "4i", 0.339, 0, 0.109], ["Cu", "4i", 0.3203, 0, 0.7636], ["Sn", "2a", 0, 0, 0]]}}, "values": {"formation_energy_eV_per_atom": -0.248, "energy_above_hull_meV_per_atom": 36, "cohesive_energy_eV_per_atom": 4.21, "band_gap_eV": 0.0, "states_at_fermi_level_per_eV_per_atom": 0.4, "unenhanced_sommerfeld_coefficient_mJ_per_K2_per_mol_of_atoms": 0.94, "density_g_per_cm3": 11.07, "volume_Å3_per_atom": 14.74, "magnetic_order": "none", "formation_energy_with_spin_orbit_eV_per_atom": -0.245, "band_gap_with_spin_orbit_eV": 0.0, "states_at_fermi_level_with_spin_orbit_per_eV_per_atom": 0.4, "dimensions_of_bonding": 3, "is_polar": false, "nearest_neighbours_Å": {"Pd–Cu": 2.6, "Pd–Sn": 2.65}, "neighbours": {"Pd1": "3 Cu (1 at 2.65 and 2 at 2.71 Å), 1 Sn at 2.65 Å and 8 Pd at 2.70 to 2.81 Å [cuboctahedron]", "Pd2": "3 Cu (1 at 2.60 and 2 at 2.74 Å) and 9 Pd at 2.69 to 2.81 Å [cuboctahedron]", "Pd3": "3 Sn (2 at 2.70 and 1 at 2.76 Å), 5 Pd (1 at 2.75, 2 at 2.81 and 2 at 2.83 Å) and 4 Cu (3 at 2.76 and 1 at 2.79 Å) [cuboctahedron]", "Cu": "10 Pd at 2.60 to 2.79 Å and 2 Sn at 2.92 Å [cuboctahedron]", "Sn": "8 Pd (2 at 2.65, 4 at 2.70 and 2 at 2.76 Å) and 4 Cu at 2.92 Å [cuboctahedron]"}, "lowest_mixture_of_other_formulas": [{"formula": "PdCu", "space_group": "Pm-3m", "share_of_atoms": 0.444, "formation_energy_eV_per_atom": -0.124, "structure_is_from": "the Materials Project"}, {"formula": "Pd5Sn", "space_group": "Cmme", "share_of_atoms": 0.333, "formation_energy_eV_per_atom": -0.353, "structure_is_by_analogy": true}, {"formula": "Pd3Sn", "space_group": "Pm-3m", "share_of_atoms": 0.222, "formation_energy_eV_per_atom": -0.5, "structure_is_from": "the Materials Project"}], "energy_above_that_mixture_meV_per_atom": 36}, "notes_on_the_results": {"notes": ["The relaxed crystal is itself among the listed phases, one from Alexandria.", "No lower state came from starting with parallel or opposed spins."]}, "run_times": {"relaxation_and_ground_state": ["The learned potential PET-MAD, first guess at the structure, which DFT may not use (9 atoms): 14 s on 4 vCPUs (Intel Xeon).", "r²SCAN single point, 4 runs (9 atoms): from 14 s (72 k-points, spin-polarised) to 16 s (320 k-points, light settings) on 4 vCPUs (AMD EPYC), summing to 60 s.", "r²SCAN single point, 9 runs: from 9 s (9 atoms, 288 k-points, spin-polarised, light settings) to 27 s (18 atoms, 144 k-points, spin-polarised, light settings) on 16 vCPUs (AMD EPYC), summing to 2.3 min.", "r²SCAN relaxation (9 atoms, 300 k-points, 5 steps): 13 s on 16 vCPUs (AMD EPYC).", "r²SCAN single point with band energies (9 atoms, 320 k-points, bands at 418 k-points): 19 s on 16 vCPUs (AMD EPYC).", "r²SCAN single point with density of states (9 atoms, 147 k-points, 1,176-point k-mesh for the density of states): 11 s on 16 vCPUs (AMD EPYC).", "r²SCAN+SOC single point with density of states (9 atoms, 147 k-points, 1,176-point k-mesh for the density of states): 48 s on 16 vCPUs (AMD EPYC).", "Together these used 66 vCPU-minutes."]}}